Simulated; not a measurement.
{"formula": "Ti2FeAl3", "space_group": "P6_3/mmc", "property": "magnetic ground state among collinear orders", "method": {"name": "r²SCAN", "program": "dft", "known_error": "On metals of V to Ni other than oxides and halides in our tests, it told rightly whether a magnet has a net moment or is an antiferromagnet in 82 of 96, made strong magnets' net moments 14% too large on average, and gave moments to 13 of 22 that have no magnetic order. Its competing phases and elements may have used any of our builds. Put on one zero, their energies agreed within 0.13 meV per atom in nine of ten, but about one magnetic run in fifty ended in another state."}, "notes": ["The moments are spins alone, and a site's is that within a sphere whose radius is about 0.4 of its atom's shortest bond.", "r²SCAN puts the magnetic metals Cr, Fe and Co too low in energy beside many of their compounds, so one that has been made can seem unstable, most of all where that element is among its competing phases.", "Plain r²SCAN's moments in the antiferromagnetic metals that we tested were about right where the measured ones are large, but 1 to 2 μB too high where those are about 2 μB or less. Plain r²SCAN also gives moments, small or large, to many metals that have no magnetic order."], "caution": "Some of these results are doubtful; see the notes after them.", "structure": {"cell": {"a": 5.073, "c": 8.097}, "sites": [["Ti", "4f", "1/3", "2/3", 0.0587], ["Fe", "2a", 0, 0, 0], ["Al", "6h", 0.8324, 0.6648, 0.25]], "relaxed_in": "r²SCAN", "starting_structure": "a calculated one from the Alexandria database"}, "values": {"magnetic_order": "antiferromagnetic", "kind_of_order_is_decided_in_this_method": true, "net_moment_μB_per_formula_unit": 0.0, "site_moments_μB": {"Ti": [0.3, -0.3], "Fe": [2.32, -2.32]}, "list_of_orders": [{"order": "the ground state's order (spins opposed in all of the Fe–Fe pairs at 4.05 Å and 2/3 at 5.07 Å)", "energy_meV_per_magnetic_atom": -92}, {"order": "spins opposed in half of the Fe–Fe pairs at 4.05 Å and 2/3 at 5.07 Å", "energy_meV_per_magnetic_atom": -70}, {"order": "spins opposed in all of the Fe–Fe pairs at 4.05 Å and none at 5.07 Å", "energy_meV_per_magnetic_atom": -64}, {"order": "spins opposed in none of the Fe–Fe pairs at 4.05 Å and 2/3 at 5.07 Å", "energy_meV_per_magnetic_atom": -43}, {"order": "parallel spins", "energy_meV_per_magnetic_atom": 0}]}, "ground_state": {"method": "r²SCAN", "program": "dft", "energy_above_hull_meV_per_atom": 45}, "notes_on_the_results": {"notes": ["By their coarse meshes of k-points, the list's energies can be several meV off.", "Spins are opposed in all of the Fe–Fe pairs at 4.05 Å and in 2/3 at 5.07 Å. The spins form alternating (102) layers, 3.0 Å apart.", "This is the lowest state found from 13 collinear starts. The list's distances and energies, per Fe, are from rougher runs with fewer k-points, on the structure relaxed from parallel spins. With the two compared states relaxed and with the full k-points, this state lies 98 meV per Fe below parallel spins. The list leaves out further states, from −36 up.", "By our own fit to the orders' energies, the couplings compete. So a non-collinear order, which this search leaves out, may be lower.", "In its magnetic order, a distortion strains the crystal by up to 0.3% and shifts atoms by up to 0.02 Å, which is averaged out in the structure that is given."]}}